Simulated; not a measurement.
{"formula": "LiGaCl3", "space_group": "Pnma", "property": "Bader charges", "method": {"name": "r²SCAN, with Bader's analysis of the density", "program": "our DFT code", "known_error": "In our tests on over 100 crystals, our DFT code's and VASP's mean charges of an element differed by 0.01 e in the median, and by about 0.3 e at most, in perchlorates, where our DFT code's match a calculation with all the electrons."}, "notes": ["A Bader charge is not an oxidation state: in a salt it's usually smaller, and in an alloy it also counts how the atoms share the space.", "Our own script averages the atoms' charges, and gives any maximum of the density on a bond between two like atoms of a non-metal or metalloid to those atoms.", "The remaining notes are on the crystal's structure and ground state.", "The gap of a halide in r²SCAN is typically 25 to 35% too narrow, by our tests."], "structure": {"cell": {"a": 15.115, "b": 9.711, "c": 6.147}, "sites": [["Li", "8d", 0.1309, 0.0109, 0.1154], ["Ga", "4c", 0.0062, 0.25, 0.5484], ["Ga", "4c", 0.358, 0.25, 0.0857], ["Cl", "4c", 0.1122, 0.25, 0.2922], ["Cl", "4c", 0.3437, 0.25, 0.448], ["Cl", "8d", 0.0324, 0.0666, 0.7649], ["Cl", "8d", 0.2205, 0.5719, 0.4524]], "relaxed_in": "r²SCAN", "starting_structure": "a measured one from the Crystallography Open Database"}, "values": {"mean_charges_e": {"Li": 0.92, "Ga": 1.16, "Cl": -0.69}, "mean_basin_volumes_Å3": {"Li": 4.0, "Ga": 14.1, "Cl": 31.2}}, "ground_state": {"method": "r²SCAN", "program": "our DFT code", "energy_above_hull_meV_per_atom": 0, "magnetic_order": "none"}, "run_times": {"this_property": ["Our DFT code, r²SCAN single point with Bader charges (40 atoms, 48 k-points): 21 s on 16 vCPUs (AMD EPYC)."]}}